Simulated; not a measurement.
{"formula": "C16H12Ag2N8", "space_group": "P-1", "property": "relaxed structure and formation energy", "method": {"name": "r²SCAN+rVV10", "program": "dft", "known_error": "On molecular and organic crystals with hydrogen in our tests, none with a Hubbard U, it put 14 formation energies 0.1 eV per atom below their measured enthalpies, and made volumes 5% too small, on average. Its competing phases and elements may have used one too. Put on one zero, their energies agreed within 0.13 meV per atom in nine of ten, but about one magnetic run in fifty ended in another state."}, "notes": ["The hull is built from a list of measured and predicted phases of these elements, in the same method. Most of those were relaxed by a learned potential and then loosely by DFT, which in a few left the potential's cell as it was.", "In our tests the cohesive energies of 22 transition metals missed by 0.4 eV per atom on average, and a compound carries its elements' errors in proportion.", "The formation energy leaves out zero-point energy, which matters with so much hydrogen.", "An organic compound can lie far above the hull and still keep, since its bonds change only over high barriers.", "The groups are judged by their atoms' distances, and leave out bonds to metals.", "A label such as C1 counts that element's sites, in the structure's order.", "The formation energy is relative to fcc Ag, graphite, N₂ molecules and H₂ molecules.", "Our list of phases has no other structure of this formula, so none was compared.", "The gap in r²SCAN+rVV10 is typically 20 to 30% too narrow, by our tests."], "structure": {"cell": {"a": 7.077, "b": 8.074, "c": 8.192, "alpha": 88.59, "beta": 71.57, "gamma": 72.58}, "sites": [["Ag", "2i", 0.0347, 0.3822, 0.2099], ["C", "2i", 0.1969, 0.8168, 0.4811], ["C", "2i", 0.2298, 0.9724, 0.0146], ["C", "2i", 0.2762, 0.6655, 0.0066], ["C", "2i", 0.3437, 0.805, 0.9361], ["C", "2i", 0.3556, 0.6498, 0.4893], ["C", "2i", 0.3613, 0.2597, 0.7294], ["C", "2i", 0.434, 0.3876, 0.6122], ["C", "2i", 0.4814, 0.2183, 0.2117], ["N", "2i", 0.1338, 0.1115, 0.0794], ["N", "2i", 0.2147, 0.5534, 0.0705], ["N", "2i", 0.2934, 0.5376, 0.6007], ["N", "2i", 0.335, 0.2348, 0.3336], ["H", "2i", 0.0402, 0.803, 0.5249], ["H", "2i", 0.1986, 0.92, 0.5646], ["H", "2i", 0.1909, 0.2992, 0.7783], ["H", "2i", 0.2287, 0.8607, 0.351], ["H", "2i", 0.4183, 0.2487, 0.8399], ["H", "2i", 0.4193, 0.1307, 0.661]], "relaxed_in": "r²SCAN+rVV10", "before_relaxation": {"source": "a measured one from the Crystallography Open Database", "space_group": "P-1", "cell": {"a": 7.197, "b": 8.11, "c": 8.757, "alpha": 88.16, "beta": 69.99, "gamma": 72.61}, "sites": [["Ag", "2i", 0.034, 0.3781, 0.2117], ["C", "2i", 0.1981, 0.8162, 0.4889], ["C", "2i", 0.2371, 0.9712, 0.016], ["C", "2i", 0.2666, 0.6676, 0.0092], ["C", "2i", 0.3415, 0.803, 0.9397], ["C", "2i", 0.3582, 0.6502, 0.4941], ["C", "2i", 0.3605, 0.2654, 0.726], ["C", "2i", 0.4352, 0.3896, 0.6092], ["C", "2i", 0.4856, 0.2253, 0.2045], ["N", "2i", 0.1517, 0.1078, 0.0784], ["N", "2i", 0.2018, 0.5593, 0.0686], ["N", "2i", 0.2961, 0.5399, 0.6025], ["N", "2i", 0.343, 0.2467, 0.3222], ["H", "2i", 0.0518, 0.7986, 0.5152], ["H", "2i", 0.1718, 0.9119, 0.6007], ["H", "2i", 0.1928, 0.3025, 0.7742], ["H", "2i", 0.2487, 0.879, 0.3871], ["H", "2i", 0.4183, 0.2666, 0.8245], ["H", "2i", 0.4214, 0.1366, 0.6655]]}}, "values": {"formation_energy_eV_per_atom": 0.148, "energy_above_hull_meV_per_atom": 315, "cohesive_energy_eV_per_atom": 5.01, "band_gap_eV": 2.71, "gap_is_direct": true, "least_direct_gap_eV": 2.71, "density_g_per_cm3": 2.09, "volume_Å3_per_atom": 11.12, "magnetic_order": "none", "covalent_groups_of_non_metals_per_formula_unit": {"C8H12N2": 1, "C4N3": 2}, "dimensions_of_bonding": 2, "is_polar": false, "nearest_neighbours_Å": {"C–H": 1.09, "C–N": 1.16, "C–C": 1.39, "Ag–N": 2.21}, "neighbours": {"Ag": "4 N (3 at 2.21 to 2.27 and 1 at 2.60 Å) [AgN₄, with angles of 82 to 128°]", "C1 and C6": "3 H at 1.09 to 1.10 Å and 1 C at 1.49 Å", "C2, C3 and C8": "1 N at 1.16 to 1.17 Å and 1 C at 1.39 to 1.40 Å (N–C–C 177 to 179°)", "C4": "3 C (1 at 1.39 and 2 at 1.40 Å)", "C5 and C7": "1 N at 1.34 Å and 2 C at 1.40 to 1.49 Å", "N1 and N2": "1 C at 1.16 Å and 1 Ag at 2.21 to 2.27 Å (C–N–Ag 164 to 168°)", "N3": "2 C at 1.34 Å (119° apart) and 1 Ag at 2.26 Å", "N4": "1 C at 1.17 Å and 1 Ag at 2.60 Å (C–N–Ag 101°)", "H1, H2, H3, H4, H5 and H6": "1 C at 1.09 to 1.10 Å"}, "shortest_distances_of_other_pairs_Å": {"Ag–Ag": 3.98}, "lowest_mixture_of_other_formulas": [{"formula": "C3H6N6", "space_group": "P2_1/c", "share_of_atoms": 0.395, "formation_energy_eV_per_atom": -0.23}, {"formula": "C", "share_of_atoms": 0.342}, {"formula": "NH3", "space_group": "P2_13", "share_of_atoms": 0.21, "formation_energy_eV_per_atom": -0.365, "structure_is_from": "the Materials Project"}, {"formula": "Ag", "share_of_atoms": 0.053}], "energy_above_that_mixture_meV_per_atom": 315}, "measured": ["Measured at 295 K: a = 7.197 Å, b = 8.110 Å, c = 8.757 Å, α = 88.16°, β = 69.99° and γ = 72.61° (Inorganic Chemistry, 2003; COD 4313496). The relaxed volume is 7.5% smaller. In the measured cell, the relaxed fractional coordinates put every atom but H within 0.15 Å of its measured place, and every H within 0.44 Å. A measured place of H is often rough, above all where it was found with X-rays, which hardly see H and put it too near the atom that it is bonded to.", "Measured: volume 12.02 Å³/atom (295 K, diffraction)."], "notes_on_the_results": {"notes": ["DFT reaches this structure both by itself and after a learned potential has taken the relaxation's first steps. No distortion of lower symmetry was looked for, except any that an order of spins or orbitals brings, so the crystal may be unstable against one.", "Its volume ends 8% smaller and its cell's c ends 6% shorter than in the measured structure from which it began. The calculation leaves out thermal and zero-point expansion.", "The strongest bonds, judged by their lengths, form layers, and the shortest contact between those is H–H at 2.61 Å. Between atoms other than H it is C–N at 2.98 Å.", "No moments survive from a start with parallel spins.", "The band gap is direct, at the zone-boundary point k = (0.5, 0.5, 0). Here k is in the reciprocal axes of the conventional cell."]}, "run_times": {"relaxation_and_ground_state": ["The learned potential PET-MAD, first guess at the structure, which DFT may not use (38 atoms): 25 s on 4 vCPUs (AMD EPYC).", "r²SCAN+rVV10 single point, 2 runs (38 atoms, spin-polarised): 16 s (3×3×3 k-mesh) and 16 s (24 k-points) on 16 vCPUs (AMD EPYC).", "r²SCAN+rVV10 relaxation, 5 runs (38 atoms): from 7 s (18 k-points, 2 steps) to 37 s (3×3×3 k-mesh, 15 steps) on 16 vCPUs (AMD EPYC), summing to 90 s.", "r²SCAN+rVV10 single point with band energies, 3 runs (38 atoms, 24 k-points): from 9 s (bands at 24 k-points) to 19 s (bands at 104 k-points) on 16 vCPUs (AMD EPYC), summing to 42 s.", "Together these used 45 vCPU-minutes."]}}